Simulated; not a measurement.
{"subject": "β-Ga₂O₃ with Mo on 1.67% of the Ga sites (6.3×10²⁰ cm⁻³)", "series": ["Dopants on 1.67% of the Ga sites of β-Ga₂O₃ (6.3×10²⁰ cm⁻³)", "Mo on Ga in β-Ga₂O₃"], "host": {"name": "β-Ga₂O₃", "space_group": "C2/m", "conventional_vectors_ang": {"a": [12.256, 0.0, 0.005], "b": [0.0, 3.04, 0.0], "c": [-1.389, 0.0, 5.641]}, "about": "Its lattice was relaxed beforehand in our DFT code, with r²SCAN.", "conduction_edge_at": "Γ", "valence_edge_at": "a point 0.70 Å⁻¹ from Γ"}, "cell": {"about": "One neutral dopant in a periodic cell with the undoped lattice, so the dopants form an ordered array, all of them substitutional, with no pairs, clusters or compensating defects. It doesn't show whether so much can be dissolved, or how much of it would be active in a real sample. In particular, one neutral dopant can't form a negative DX centre by taking another's electron.", "formula": "Ga59O90Mo", "nearest_dopants_apart_ang": 12.1, "vectors_ang": [[7.517, 7.599, -5.638], [7.517, -7.599, -5.638], [-10.868, 0.0, -5.646]]}, "structure": {"method": "r²SCAN in VASP 6.6.1 (our patched build), on a k-mesh of 3×3×3, through Γ, with our own optimiser. PBEsol first relaxed 9 starts with no symmetry in a cell of 60 atoms: the dopant on each of the 2 distinct sites, and on the best one or two, with its neighbours moved out or in, with a bond broken in either of two ways, and shaken. r²SCAN then relaxed the lowest few there, each with the symmetry that it nearly had, and the best once more with no symmetry and a bond stretched. That search was repeated in a cell of 30 atoms, where free electrons cost more, and its best form, if new, was tried too. The lowest, and up to five others that might be lower at this concentration, were then relaxed in this cell. A form with less symmetry is taken only if it's lower by about 0.03 eV. In r²SCAN, a dopant whose valence differs from the replaced atom's began with a moment, and unless one is given lost it, or was lower without it. A hybrid's own relaxation, which wasn't run, might trap a carrier that this leaves free.", "known_error": "The search can miss a lower form for a dopant with two or more spare electrons. ", "site": "Ga 4i, beside 6 O", "point_group": "m", "keeps_the_site's_symmetry": true, "dopant's_move_ang": 0.03, "bonds_ang": ["O 2.069", "O 2.074", "O 2.074", "O 2.105", "O 2.139", "O 2.139"], "moment_bohr_magnetons": 3.0, "the_replaced_atom's_bonds_ang": ["O 1.938", "O 1.945", "O 1.945", "O 2.012", "O 2.073", "O 2.073"], "atoms_near_the_dopant_ang": ["Mo 0.000 0.000 0.000", "O 2.021 0.000 0.440", "O -0.385 1.627 1.228", "O -0.385 -1.627 1.228", "O -1.981 0.000 -0.712", "O 0.149 -1.608 -1.403", "O 0.149 1.609 -1.403", "Ga 0.004 3.088 0.027", "Ga 0.004 -3.088 0.027", "Ga -1.752 -1.539 -2.086", "Ga -1.752 1.539 -2.086", "Ga -3.264 0.000 0.644", "Ga 0.124 1.538 2.983", "Ga 0.124 -1.538 2.983", "Ga 2.963 -1.546 0.674", "Ga 2.963 1.546 0.674", "O 1.111 0.000 3.233", "O 2.474 0.000 -2.360", "Ga 1.503 -1.532 -2.687", "Ga 1.503 1.532 -2.687", "O -1.357 0.000 -3.220", "O 1.923 3.041 0.370", "O 1.923 -3.041 0.370", "O -2.745 0.000 2.406", "O -1.903 3.056 -0.671", "O -1.903 -3.056 -0.671"]}, "lattice_strain": {"method": "r²SCAN in VASP 6.6.1 (our patched build): the doped cell's stress, less the undoped cell's and corrected for the plane waves' cutoff and the forces left on its atoms, over the host's stiffness. This is the strain that would free the cell, to first order, averaged over the dopant's orientations. It includes the free carriers' own effect. The bands below are at the undoped lattice, and the gap's further change is the undoped host's under this strain, in r²SCAN.", "known_error": "Against measured lattices, for 17 dopants in Si, Ge, diamond, GaAs, GaSb and two oxides, the median error in the strain over the dopants' density was 0.25 Å³, or 9%, with every sign right, which passed our check. In those oxides, Nb's in SrTiO₃ was 1% too large, and Sn's in In₂O₃ 37% too small. It has no layered host.", "mean_linear_strain_percent": 0.152, "by_axis_percent": {"along a": 0.176, "along b": 0.196, "normal to a and b": 0.083}, "linear_strain_over_the_dopants'_density_ang3": 2.39, "gap's_further_change_eV": -0.035}, "bands": {"method": "Each method is a self-consistent run in VASP 6.6.1 (our patched build) on the structure above, with a Gaussian smearing of 0.08 eV and no spin–orbit coupling. Our own script unfolds its orbitals by projecting them on the host's Bloch states. A doped cell's band edge is where most of the weight of the host's edge state has gone, so the dopant's own states may lie in the gap beyond it. Where the dopant splits degenerate states, an edge or valley is the mean of those that fold onto one k-point of the cell. Changes are from the same cell with no dopant, and an edge's own shift is against the mean potential at the cores of the host's atoms beyond the dopant's neighbours. A share on an atom is that of the weight within all the atoms' spheres. Carriers count as free where over half of their orbital (or 35%, if that gives a whole number of them) lies on the host's few states nearest the edge, or nearly all on its nearest dozen, and the edge itself holds some. Two filled orbitals that share one such state evenly count as one. The plane waves reach 430 eV, with the PAW files Ga_d_GW, Mo_sv and O_GW. The array folds host states near the conduction edge onto each other, and the dopant's self-consistent potential mixes them. The scattering potential is the root-mean-square matrix element between those that first become nearly level, about 0.92 eV from the edge and 0.56 Å⁻¹ apart, times the cell's volume. Where a second band is nearly level at the same wavevector, the mean includes the element with it too, which may be zero by symmetry. In the Born approximation the rate of scattering between them goes as its square. It isn't a mobility, and says nothing of scattering between other states. It's left out where the dopant mixes them strongly with further levels. Levels are from the doped cell's valence edge, and their ranges are over the k-points that were run. The dopant's own are the states with over a quarter of their weight on it, within the energies that were looked at.", "known_error": "Which of a dopant's carriers are bound, and its own levels, weren't checked against measurements, and one dopant in a cell can't be a mixture of charge states. Mo on 6.25% of In₂O₃'s In sites has no free electrons here in HSE06, though measured Mo-doped films have 2 to 5×10²⁰ cm⁻³. In our tests on F in ZnO and Al in Si, a cutoff of 620 eV with finer grids moved the meta-GGAs' change of gap, Fermi level and mass by at most 1%. For Al in 54 atoms of Si, a finer k-mesh moved HSE06's by 3%, 1% and under 1%. The array's shape matters. For 147 dopants in two shapes of cell, scaled to one concentration, r²SCAN's change of gap differed by a median of 0.012 eV (28% of it), and for one in ten by over 0.04 eV, or more than its own size. ", "r²SCAN, a meta-GGA": {"k_mesh": "3×3×3, through Γ", "spin": "It was started with a moment, and the array's moments are all parallel. An edge's level is the two spins' mean.", "outcome": "It gives no free carriers.", "moment_bohr_magnetons": {"cell": 3.0, "in_the_dopant's_sphere": 2.51, "in_its_neighbours'": 0.12}, "undoped_gap_eV": 2.964, "gap_change_eV": 0.068, "conduction_edge": {"shift_eV": 0.055, "weight_kept_percent": 97, "on_the_dopant_percent": 1.0, "minority_spin_over_majority_eV": 0.005}, "valence_edge": {"shift_eV": -0.013, "weight_kept_percent": 99, "on_the_dopant_percent": 0.0, "minority_spin_over_majority_eV": 0.009}, "gap_between_the_cell's_filled_and_empty_bands_at_the_k_points_run_eV": 0.354, "conduction_band_at_the_level_that_one_electron_for_each_dopant_would_reach": {"slope_over_the_undoped_band's": 0.99, "with_only_the_seven_nearest_put_down_to_the_array": 0.99, "with_the_array's_own_slowing": 0.98, "weight_kept_percent": 98, "on_the_dopant_percent": 0.4, "on_the_replaced_atom_when_undoped_percent": 0.9}, "scattering_potential_for_electrons_eV_ang3": 31.0, "impurity_bands_in_the_gap": [{"spin": "majority", "mean_eV": 2.27, "range_eV": [2.27, 2.27], "filled_percent": 100, "on_the_dopant_percent": 82, "on_its_neighbours_percent": 9, "can_hold_electrons": 1}, {"spin": "majority", "mean_eV": 2.64, "range_eV": [2.6, 2.68], "filled_percent": 100, "on_the_dopant_percent": 79, "on_its_neighbours_percent": 14, "can_hold_electrons": 2}], "dopant's_own_levels": [{"shell": "d", "lies": "in the gap", "spin": "majority", "mean_eV": 2.27, "range_eV": [2.27, 2.27], "filled_percent": 100, "on_the_dopant_percent": 82}, {"shell": "d", "lies": "in the gap", "spin": "majority", "mean_eV": 2.64, "range_eV": [2.6, 2.68], "filled_percent": 100, "on_the_dopant_percent": 79}, {"shell": "d", "lies": "in the conduction band", "spin": "minority", "mean_eV": 5.47, "range_eV": [5.14, 5.72], "filled_percent": 0, "on_the_dopant_percent": 60}], "energies_looked_at_eV": [-1.2, 6.5], "notes": ["The cell's own gap is narrower than that between these edges, since other states lie between them."]}, "TASK, a meta-GGA made for band gaps": {"k_mesh": "3×3×3, through Γ", "spin": "It was started with a moment, and the array's moments are all parallel. An edge's level is the two spins' mean.", "outcome": "It gives no free carriers.", "moment_bohr_magnetons": {"cell": 3.0, "in_the_dopant's_sphere": 2.64, "in_its_neighbours'": -0.02}, "undoped_gap_eV": 4.06, "gap_change_eV": 0.063, "conduction_edge": {"shift_eV": 0.05, "weight_kept_percent": 98, "on_the_dopant_percent": 0.4, "minority_spin_over_majority_eV": 0.017}, "valence_edge": {"shift_eV": -0.013, "weight_kept_percent": 99, "on_the_dopant_percent": 0.0, "minority_spin_over_majority_eV": 0.005}, "gap_between_the_cell's_filled_and_empty_bands_at_the_k_points_run_eV": 1.264, "conduction_band_at_the_level_that_one_electron_for_each_dopant_would_reach": {"slope_over_the_undoped_band's": 0.99, "with_only_the_seven_nearest_put_down_to_the_array": 0.99, "with_the_array's_own_slowing": 0.98, "weight_kept_percent": 98, "on_the_dopant_percent": 0.3, "on_the_replaced_atom_when_undoped_percent": 0.9}, "scattering_potential_for_electrons_eV_ang3": 34.0, "impurity_bands_in_the_gap": [{"spin": "majority", "mean_eV": 2.46, "range_eV": [2.46, 2.46], "filled_percent": 100, "on_the_dopant_percent": 82, "on_its_neighbours_percent": 10, "can_hold_electrons": 1}, {"spin": "majority", "mean_eV": 2.84, "range_eV": [2.83, 2.85], "filled_percent": 100, "on_the_dopant_percent": 79, "on_its_neighbours_percent": 15, "can_hold_electrons": 2}], "dopant's_own_levels": [{"shell": "d", "lies": "in the gap", "spin": "majority", "mean_eV": 2.46, "range_eV": [2.46, 2.46], "filled_percent": 100, "on_the_dopant_percent": 82}, {"shell": "d", "lies": "in the gap", "spin": "majority", "mean_eV": 2.84, "range_eV": [2.83, 2.85], "filled_percent": 100, "on_the_dopant_percent": 79}, {"shell": "d", "lies": "in the conduction band", "spin": "minority", "mean_eV": 6.42, "range_eV": [6.16, 6.69], "filled_percent": 0, "on_the_dopant_percent": 61}, {"shell": "d", "lies": "in the conduction band", "spin": "majority", "mean_eV": 6.68, "range_eV": [6.37, 6.99], "filled_percent": 0, "on_the_dopant_percent": 42}], "energies_looked_at_eV": [-1.2, 7.6], "notes": ["The cell's own gap is narrower than that between these edges, since other states lie between them."]}, "LAK, a meta-GGA made for gaps and bonding": {"k_mesh": "3×3×3, through Γ", "spin": "It was started with a moment, and the array's moments are all parallel. An edge's level is the two spins' mean.", "outcome": "It gives no free carriers.", "moment_bohr_magnetons": {"cell": 3.0, "in_the_dopant's_sphere": 2.54, "in_its_neighbours'": 0.13}, "undoped_gap_eV": 3.245, "gap_change_eV": 0.067, "conduction_edge": {"shift_eV": 0.055, "weight_kept_percent": 98, "on_the_dopant_percent": 0.5, "minority_spin_over_majority_eV": 0.008}, "valence_edge": {"shift_eV": -0.013, "weight_kept_percent": 99, "on_the_dopant_percent": 0.0, "minority_spin_over_majority_eV": 0.008}, "gap_between_the_cell's_filled_and_empty_bands_at_the_k_points_run_eV": 0.722, "conduction_band_at_the_level_that_one_electron_for_each_dopant_would_reach": {"slope_over_the_undoped_band's": 0.99, "with_only_the_seven_nearest_put_down_to_the_array": 0.99, "with_the_array's_own_slowing": 0.98, "weight_kept_percent": 98, "on_the_dopant_percent": 0.4, "on_the_replaced_atom_when_undoped_percent": 0.9}, "scattering_potential_for_electrons_eV_ang3": 31.0, "impurity_bands_in_the_gap": [{"spin": "majority", "mean_eV": 2.19, "range_eV": [2.19, 2.19], "filled_percent": 100, "on_the_dopant_percent": 82, "on_its_neighbours_percent": 9, "can_hold_electrons": 1}, {"spin": "majority", "mean_eV": 2.55, "range_eV": [2.52, 2.59], "filled_percent": 100, "on_the_dopant_percent": 79, "on_its_neighbours_percent": 15, "can_hold_electrons": 2}], "dopant's_own_levels": [{"shell": "d", "lies": "in the gap", "spin": "majority", "mean_eV": 2.19, "range_eV": [2.19, 2.19], "filled_percent": 100, "on_the_dopant_percent": 82}, {"shell": "d", "lies": "in the gap", "spin": "majority", "mean_eV": 2.55, "range_eV": [2.52, 2.59], "filled_percent": 100, "on_the_dopant_percent": 79}, {"shell": "d", "lies": "in the conduction band", "spin": "minority", "mean_eV": 5.74, "range_eV": [5.41, 5.98], "filled_percent": 0, "on_the_dopant_percent": 61}], "energies_looked_at_eV": [-1.2, 6.8], "notes": ["The cell's own gap is narrower than that between these edges, since other states lie between them."]}, "no_result": {"HSE06": "It wasn't run in this cell."}, "agreement": "The methods agree on the number of free carriers. At the undoped lattice the gap widens in r²SCAN, TASK and LAK."}, "run_times": ["PBEsol relaxation of a doped cell in VASP, 19 runs (30 to 60 atoms): 86 to 2,227 s each on 8 vCPUs (AMD EPYC, Intel Xeon).", "r²SCAN relaxation of a doped cell in VASP, 10 runs (30 to 150 atoms): 961 to 15,849 s each on 32 vCPUs (AMD EPYC, Intel Xeon).", "r²SCAN bands of the doped cell in VASP (150 atoms): 6,750 s on 32 vCPUs (AMD EPYC).", "r²SCAN bands of the undoped cell in VASP (150 atoms): 3,555 s on 32 vCPUs (AMD EPYC).", "TASK bands of the doped cell in VASP (150 atoms): 8,402 s on 32 vCPUs (AMD EPYC).", "TASK bands of the undoped cell in VASP (150 atoms): 3,076 s on 32 vCPUs (Intel Xeon).", "LAK bands of the doped cell in VASP (150 atoms): 6,418 s on 32 vCPUs (AMD EPYC).", "LAK bands of the undoped cell in VASP (150 atoms): 3,774 s on 32 vCPUs (AMD EPYC).", "r²SCAN stress of the doped cell in VASP (150 atoms): 9,616 s on 32 vCPUs (AMD EPYC).", "r²SCAN stress of the undoped cell in VASP (150 atoms): 4,655 s on 32 vCPUs (AMD EPYC)."]}